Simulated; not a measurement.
{"formula": "Cu6Sn5", "space_group": "C2/c", "property": "the elastic constants, and the bulk, shear and Young's moduli", "method": {"name": "small strains, starting from the crystal as relaxed in AM05", "program": "VASP 6.6.1", "run_in": "AM05", "as_run": ["VASP strained the relaxed crystal, in AM05."], "in_general": "The cell is strained slightly along each independent direction, its atoms are relaxed, and the elastic constants are read from the stresses, in the ground state's own method and magnetic order. The moduli are Hill's means for a dense polycrystal at 0 K. They say how a perfect crystal gives at first, and nothing of when it yields or breaks. Our DFT code, VASP or ABINIT gives the forces and stresses, and our own scripts fit the constants to them. Outside our DFT code they also relax the atoms, and they correct VASP's stress for its cutoff."}, "notes": ["VASP strained the relaxed crystal, in AM05."], "structure": {"cell": {"a": 10.957, "b": 7.24, "c": 9.731, "beta": 98.52}, "sites": [["Cu", "4a", 0, 0, 0], ["Cu", "4e", 0, 0.1596, 0.25], ["Cu", "8f", 0.1015, 0.4719, 0.2038], ["Cu", "8f", 0.1932, 0.0045, 0.8898], ["Sn", "4e", 0, 0.7986, 0.25], ["Sn", "8f", 0.1086, 0.3371, 0.4713], ["Sn", "8f", 0.2136, 0.155, 0.1424]], "relaxed_in": "AM05", "starting_structure": "a measured one from the Crystallography Open Database"}, "values": {"bulk_modulus_in_GPa": 95, "shear_modulus_in_GPa": 44, "Young's_modulus_in_GPa": 115}, "notes_on_the_results": {"notes": ["Elastic constants in GPa (atoms relaxed under strains of about 2%, x along a and y in the plane of a and b): C₁₁ = 161, C₁₂ = 64.0, C₁₃ = 60.5, C₂₂ = 157, C₂₃ = 68.6, C₃₃ = 153, C₄₄ = 38.9, C₅₅ = 45.7, C₆₆ = 45.1, C₁₅ = −7.0, C₂₅ = 5.6, C₃₅ = −1.0, C₄₆ = −0.8.", "A polycrystal, by Hill's mean: bulk modulus 95.3 GPa, shear modulus 44.2 GPa, Young's modulus 115 GPa, Poisson's ratio 0.30."]}, "run_times": {"this_calculation": ["The learned potential PET-OMat, finite-difference Hessian to precondition DFT's relaxation, 8 runs (22 atoms): 12 to 16 s each on 4 vCPUs (AMD EPYC), summing to 1.9 min.", "VASP, AM05 relaxation in a fixed cell for the elastic constants, 8 runs (22 atoms, 486 k-points): from 63 min (3 steps) to 6.7 h (5 steps) on 32 vCPUs, summing to 20 h.", "Together these used 632 vCPU-hours."]}}